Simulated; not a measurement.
{"formula": "Mg14FeCrO16", "space_group": "Pmmm", "property": "electric field gradients and quadrupole couplings", "method": {"name": "r²SCAN+U (U = 2.5 eV on Fe and 1 eV on Cr)", "program": "dft", "known_error": "In our tests on 74 crystals, none a known magnet or with a U, 83 quadrupole couplings lay typically 10% from the measured ones, but small ones can be far off, and in four salts with nearly degenerate d orbitals Fe's Mössbauer splittings were mostly 1.6 to 3 times too large."}, "notes": ["The gradients are for atoms at rest. Vzz is the tensor's principal value of largest size. A coupling is the size of eQVzz/h, for the isotope's tabulated quadrupole moment Q (Stone, IAEA, INDC(NDS)-0833, 2021). A site's number counts its element's sites in the structure's order.", "The gradients are those of the magnetic state, whose order, uneven filling of the orbitals or slight distortion can give a site a gradient or an asymmetry that the structure's symmetry forbids. Where it makes a site's atoms differ, the largest is given. An NQR line leaves out the hyperfine field of that order, which would split it.", "The remaining notes are on the crystal's structure and ground state.", "In our tests on oxides, the gap in r²SCAN with a U missed measured ones by 0.5 eV on average, and was about as often too wide as too narrow.", "r²SCAN+U can choose the wrong magnetic order, or give one to a crystal that really has none.", "With a U, an order of the d orbitals can distort a crystal far more than it really does."], "caution": "Some of these results are doubtful; see the notes after them.", "structure": {"cell": {"a": 4.223, "b": 8.365, "c": 8.571}, "sites": [["Mg", "1a", 0, 0, 0], ["Mg", "1g", 0, 0.5, 0.5], ["Mg", "2o", 0.5, 0.2493, 0], ["Mg", "2p", 0.5, 0.2499, 0.5], ["Mg", "2s", 0.5, 0, 0.2505], ["Mg", "2t", 0.5, 0.5, 0.254], ["Mg", "4u", 0, 0.2507, 0.2508], ["Fe", "1c", 0, 0, 0.5], ["Cr", "1e", 0, 0.5, 0], ["O", "1b", 0.5, 0, 0], ["O", "1d", 0.5, 0, 0.5], ["O", "1f", 0.5, 0.5, 0], ["O", "1h", 0.5, 0.5, 0.5], ["O", "2m", 0, 0.2526, 0], ["O", "2n", 0, 0.2481, 0.5], ["O", "2q", 0, 0, 0.241], ["O", "2r", 0, 0.5, 0.2651], ["O", "4v", 0.5, 0.2501, 0.2498]], "relaxed_in": "r²SCAN+U (U = 2.5 eV on Fe and 1 eV on Cr)", "starting_structure": "a calculated one from the Materials Project"}, "values": {"sites": {"Mg1": {"Vzz_1e21_V_per_m2": -0.74, "asymmetry": 0.76, "Vzz_axis": "along c (towards a neighbouring O)", "isotope": "25Mg", "quadrupole_coupling_size_MHz": 3.58, "highest_NQR_line_MHz": 0.987}, "Mg2": {"Vzz_1e21_V_per_m2": -1.54, "asymmetry": 0.2, "Vzz_axis": "along c (towards a neighbouring O)", "isotope": "25Mg", "quadrupole_coupling_size_MHz": 7.42, "highest_NQR_line_MHz": 2.21}, "Mg3": {"Vzz_1e21_V_per_m2": -0.44, "asymmetry": 0.69, "Vzz_axis": "along b (towards a neighbouring O)", "isotope": "25Mg", "quadrupole_coupling_size_MHz": 2.1, "highest_NQR_line_MHz": 0.584}, "Mg4": {"Vzz_1e21_V_per_m2": -0.5, "asymmetry": 0.87, "Vzz_axis": "along b (towards a neighbouring O)", "isotope": "25Mg", "quadrupole_coupling_size_MHz": 2.4, "highest_NQR_line_MHz": 0.65}, "Mg5": {"Vzz_1e21_V_per_m2": 0.49, "asymmetry": 0.67, "Vzz_axis": "along c (towards a neighbouring O)", "isotope": "25Mg", "quadrupole_coupling_size_MHz": 2.34, "highest_NQR_line_MHz": 0.655}, "Mg6": {"Vzz_1e21_V_per_m2": 0.55, "asymmetry": 0.57, "Vzz_axis": "along c (towards a neighbouring O)", "isotope": "25Mg", "quadrupole_coupling_size_MHz": 2.64, "highest_NQR_line_MHz": 0.749}, "Mg7": {"Vzz_1e21_V_per_m2": 0.65, "asymmetry": 0.69, "Vzz_axis": "towards a neighbouring O", "isotope": "25Mg", "quadrupole_coupling_size_MHz": 3.12, "highest_NQR_line_MHz": 0.869}, "Fe": {"Vzz_1e21_V_per_m2": 17.0, "asymmetry": 0.29}, "Cr": {"Vzz_1e21_V_per_m2": -8.62, "asymmetry": 0.78, "isotope": "53Cr", "quadrupole_coupling_size_MHz": 31.3, "highest_NQR_line_MHz": 17.2}, "O1": {"Vzz_1e21_V_per_m2": 0.23, "asymmetry": 0.19, "isotope": "17O", "quadrupole_coupling_size_MHz": 0.143, "highest_NQR_line_MHz": 0.043}, "O2": {"Vzz_1e21_V_per_m2": 2.29, "asymmetry": 0.59, "isotope": "17O", "quadrupole_coupling_size_MHz": 1.41, "highest_NQR_line_MHz": 0.401}, "O3": {"Vzz_1e21_V_per_m2": 2.59, "asymmetry": 0.3, "isotope": "17O", "quadrupole_coupling_size_MHz": 1.6, "highest_NQR_line_MHz": 0.473}, "O4": {"Vzz_1e21_V_per_m2": 0.61, "asymmetry": 0.53, "isotope": "17O", "quadrupole_coupling_size_MHz": 0.38, "highest_NQR_line_MHz": 0.109}, "O5": {"Vzz_1e21_V_per_m2": 1.62, "asymmetry": 0.13, "isotope": "17O", "quadrupole_coupling_size_MHz": 1.0, "highest_NQR_line_MHz": 0.3}, "O6": {"Vzz_1e21_V_per_m2": 0.81, "asymmetry": 0.09, "isotope": "17O", "quadrupole_coupling_size_MHz": 0.501, "highest_NQR_line_MHz": 0.15}, "O7": {"Vzz_1e21_V_per_m2": 0.93, "asymmetry": 0.84, "isotope": "17O", "quadrupole_coupling_size_MHz": 0.579, "highest_NQR_line_MHz": 0.157}, "O8": {"Vzz_1e21_V_per_m2": -0.37, "asymmetry": 0.11, "isotope": "17O", "quadrupole_coupling_size_MHz": 0.226, "highest_NQR_line_MHz": 0.068}, "O9": {"Vzz_1e21_V_per_m2": 0.39, "asymmetry": 0.87, "isotope": "17O", "quadrupole_coupling_size_MHz": 0.24, "highest_NQR_line_MHz": 0.065}}}, "ground_state": {"method": "r²SCAN+U", "program": "dft", "energy_above_hull_meV_per_atom": 59, "magnetic_order": "antiferromagnetic"}, "notes_on_the_results": {"notes": ["Where the asymmetry is near 1, Vzz's sign and axis say little.", "The remaining notes are on the crystal's structure and ground state.", "The crystal's relaxation began in space group P4/mmm with 32 atoms in the primitive cell, and didn't keep that symmetry.", "The lowest calculated mixture of competing phases rests on the fitted energy of Fe, with which that metal's compounds are usually off by 0.1 eV for each of its atoms, and seldom by over 0.3. Alloys and other metal-rich compounds of Fe are left out in r²SCAN+U, and one of them might lower the mixture.", "The electrons with a U may settle in several states, and this is the lowest that a search found in this cell."]}, "run_times": {"this_property": ["r²SCAN+U single point with electric field gradients (64 atoms, 60 k-points, spin-polarised): 74 s on 16 vCPUs (Intel Xeon)."]}}